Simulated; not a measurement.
{"title": "A matched pair for the selective deposition of HfO₂: HfCl₄, with BuSH as the inhibitor, on Cu(111) and on ZrO₂", "precursor": "HfCl₄ [hafnium tetrachloride]", "inhibitor": "BuSH [butanethiol]", "co-reactant": "H₂O [water]", "series": ["Selective deposition: HfCl₄ [hafnium tetrachloride], after each inhibitor, on two surfaces. The first is bare Cu(111), and the second is hydroxylated monoclinic ZrO₂(-111), with 4.5 bridging OH per nm²", "Selective deposition: HfCl₄ [hafnium tetrachloride], after BuSH [butanethiol], on two surfaces. The first is bare Cu(111), and the second is each member in turn"], "method": "Plane-wave PAW DFT, on periodic slabs. Learned potentials quenched any glass and proposed the poses and paths, and r²SCAN+rVV10 refined the lowest, so it gives the structures, bond lengths and charges. The other functionals' energies are single points on those structures, with hybrids only where the slab has a gap. A lower pose or path may exist, and only a few sorts of first reaction were searched. On a layer those were up to three sorts at what is left of the surface, and one attack on the inhibitor.", "known_errors": "Such calculations failed our test of whether they predict a measured selectivity. A kinetic rule, which we fixed beforehand, turned their energies into a call of growth on one surface, on the other, or with no selectivity. It was right for 22 of 50 published cases (44%), where always saying “no selectivity” is right for 25. Of the 25 selective cases it got 6 and had 3 backwards, and it called 9 of the other 25 selective. Where all the functionals agreed it was right for 19 of 38. On 24 further cases it got 11, as does that same guess. This tests the slabs, the energies and that rule together, and says nothing of any one energy's accuracy. The simpler comparisons of rates that are given here weren't tested themselves, and neither they nor the methods' agreement should be read as a forecast of whether or where a film grows. Each surface is one small, ideal patch, which is taken to stay as it is. A rate is that of the most reactive site that was found, however scarce, so a face with few such sites can seem as reactive as one with many. Steps, grain boundaries, dirt, later reactions, the precursor's decomposition in the gas and the growth of nuclei are left out, so a ratio of first steps' rates isn't a film's selectivity. This method's transition states missed our check against measurements: r²SCAN+rVV10 put 18 of 19, mostly of small molecules on silicon and metals, lower against the gas than experiments do, and was off by 0.38 eV on average (76% of their mean size, or 3.7 decades in a rate at 250 °C), and rev-vdW-DF2 by 0.30 eV (59%). A second check judged r²SCAN+rVV10's mean errors by pass marks that we fixed beforehand. Its measurements are mostly of small molecules, and its desorptions mostly of weakly bound ones, near 200 K. The 55 free-energy barriers to desorption from metals were 22% off, mostly too high, which passes, but is no better than guessing one value for all (rev-vdW-DF2 was 30% off, mostly too low, and misses). Without Au and Ag r²SCAN+rVV10's error is 32%, which would miss. The 31 on bare oxides and graphite were 18% off, which passes (rev-vdW-DF2 was 29% off, and misses). The 20 prefactors of desorption were 1.5 decades off, mostly too high, which only just passes, but is no better than guessing one value for all. The 16 free-energy barriers to a first reaction on metals were 26% off, mostly too low, which misses (rev-vdW-DF2 was 26% off, mostly too low, and misses). The 14 free-energy barriers to a layer's decomposition on metals were 51% off, mostly too high, which misses, and is no better than guessing one value for all (rev-vdW-DF2 was 50% off, and misses). The worst was four times too high, in a perfect layer that left its fragments no free site, and 3 more layers gave no value. The 10 chances that a precursor reacts at a collision were 4.2 decades off, too high in 8, which misses, and is no better than guessing one value for all (rev-vdW-DF2 was 4.0 decades off, too high in 8, and misses). About half of those references are our estimates from the dose that saturates a face, whereas the calculation is for its best site. The 12 chances that H₂ or CH₄ reacts at a collision with a metal were 1.6 decades off, too high in 12, which passes (rev-vdW-DF2 was 1.0 decades off, too high in 10, and passes). The 43 full layers' densities were 27% off, which misses. On metals the outcome was right for 42 of 43 molecules that react on heating, and 18 of 27 that leave whole, which misses. Another 5 of its slowest cases hadn't ended. No rate was checked for a precursor of Mo, Ru or Hf, on a native oxide, or for any precursor on a layer.", "definitions": "Energies are electronic ones, in eV, with no zero-point term. A binding energy, a top and a reaction energy count from the surface and the molecule apart, and are negative where they lie lower. A reaction's top is its highest saddle, or what stands in for one, and its products may lie higher still. Its barrier is that top above the whole molecule's bound state, as it's given. No barrier was searched between that state and the gas or a path's start, so the desorption barrier is taken as the binding's size. A reaction's values are those of the site where its path was followed, and its product may lie lower at another. A table of the fastest reaction's rates takes each method's own fastest at each temperature. But on a layer each reaction's way in from the gas was followed too, and gives the top where it's the harder step. A layer's loss counts from the intact layer, with any co-reactant apart. It's that of one of the better-held molecules, so a weaker one may go sooner, and the last ones later. A method that has no value for it is given r²SCAN+rVV10's in the fates. Those and the uptakes are a freshly dosed layer's, before any co-reactant. A star marks what is bound to the surface, and ·H a molecule or ligand that has taken up a hydrogen.", "rates": {"about": "Rates are by transition-state theory, from each named method's energies on r²SCAN+rVV10's structures, with a value for each temperature. The spread is the range of the methods' logarithms. rev-vdW-DF2 and optB88-vdW are close kin, so their agreement shows little. Gases are ideal, with their translation, rigid rotation, symmetry number and spin. Calculated vibrations are r²SCAN+rVV10's harmonic ones, of the whole molecule and of the surface's light atoms that it engages. A small imaginary one counts as real, and any under 50 cm⁻¹ is raised to that. Vibrations from the clean face are r²SCAN+rVV10's harmonic ones for the same sort of state without the inhibitor, so they leave out any entropy that crowding takes. Estimated vibrations come from a rule of ours, which turns a gas's rigid motions into soft vibrations and is fitted to calculated ones, so their prefactors are only typical ones. On 919 calculated states, most of them outside that fit, it misses the free energy's thermal part by 12% on average (about 13-fold in a rate at 280 °C), and by far more with bulky ligands, so it's shifted to match a like calculated state where there is one. Every site is taken to cover 0.2 nm², to match the calculated one, to ignore its neighbours and to trap each molecule that strikes it while it's empty. Desorption follows from that by detailed balance. “At once” marks a constant over kT/h, about 10¹³ s⁻¹, where this theory fails and no spread is given. A reaction's rate is how fast an unreacted site is converted for good, if that were its only reaction. A product can fall back until its by-product leaves, or until a further step uses it up, which is assumed to take a second. Only the time that a site spends unreacted is counted, so a rate can exceed that step's. A reaction with no barrier, whose product lies below the bound molecule, is taken straight from the gas, with no wait as that molecule, so its rate is an upper limit. A layer's group that leaves as a molecule counts as lost only once it's in the gas. An H atom that splits off an arriving molecule on a metal is assumed not to return. The rate includes the wait for a molecule, so it can't exceed the collisions, and methods that all reach that limit may still differ on the barrier. Tunnelling, other conformers and a weakly bound molecule's free gliding are left out, so the spread isn't the whole error. These are single steps on an ideal face, and not rates of growth.", "celsius": [150, 250, 350], "pressures_Pa": {"precursor": 10, "inhibitor": 100, "co-reactant": 100}}, "surfaces": {"Cu(111)": {"is": "bare Cu(111)", "work_function_eV": {"r²SCAN+rVV10": 4.93}}, "ZrO₂": {"is": "hydroxylated monoclinic ZrO₂(-111), with 4.5 bridging OH per nm²", "note": "Every OH bridges two Zr, whereas half of those on the like face of HfO₂ are terminal, so the two differ in their sites as well as their cation.", "slab's_band_edges_from_the_vacuum_eV": {"r²SCAN+rVV10": {"highest_filled": -6.52, "lowest_empty": -2.09}, "HSE06-D3(BJ)": {"highest_filled": -7.22, "lowest_empty": -1.67}}}}, "precursor_on_the_clean_surfaces": {"Cu(111)": {"cell": "0.88 nm², 64 atoms before the gas, 4×4 k-points and 510 eV", "whole_molecule": {"held_by": "4 bonds between its Hf and the face's Cu and 3 bonds between its Cl and the face's Cu", "shortest_distances_Å": {"its Hf to the face's Cu": 2.51, "its Cl to the face's Cu": 2.43}, "its_most_stretched_bond": "Hf–Cl, by 8%", "bader_charge_of_the_bound_molecule_e": -0.3, "binding_energy_eV": {"r²SCAN+rVV10": -1.24, "rev-vdW-DF2": -0.72, "optB88-vdW": -0.78, "spread": "0.52 eV (42%)"}, "vibrations": "calculated", "desorption": {"log10_prefactor_per_second_at_250_C": 16.5, "log10_rate_constant_per_second": {"r²SCAN+rVV10": [3.0, 5.6, 7.4], "rev-vdW-DF2": [9.2, 10.6, 11.6], "optB88-vdW": [8.5, 10.1, 11.1], "spread": [6.2, 5.0, 4.2]}}}, "fastest_reaction_by_r²SCAN+rVV10_at_250_C": {"equation": "HfCl₄ → HfCl₃* + Cl*", "doubts": ["Some of these results are doubtful; see the notes after them."], "sort": "scission of its Hf–Cl bond", "lengths_at_its_top_Å": {"Hf–Cl, parting": 2.95}, "bader_charge_of_the_gas's_atoms_at_its_end_e": -0.21, "vibrations": "calculated", "log10_prefactor_per_second_at_250_C": 12.8, "notes_on_the_results": {"doubts": ["By r²SCAN+rVV10 at 250 °C its product mostly falls back, so its rate rests on the assumed further step, and would be higher if that is quicker, as when its parts move apart on the metal or one of them desorbs."]}}}, "ZrO₂": {"cell": "1.33 nm², 126 atoms before the gas, 1×1 k-points and 540 eV", "doubts": ["Some of these results are doubtful; see the notes after them."], "whole_molecule": {"held_by": "2 bonds between its Hf and the face's O, 2 bonds between its Cl and the face's Zr and 1 hydrogen bond between its Cl and the face's H", "shortest_distances_Å": {"its Hf to the face's O": 2.09, "its Cl to the face's Zr": 2.78, "its Cl to the face's H": 2.09}, "its_most_stretched_bond": "Hf–Cl, by 11%", "bader_charge_of_the_bound_molecule_e": -0.18, "binding_energy_eV": {"r²SCAN+rVV10": -3.46, "rev-vdW-DF2": -2.94, "optB88-vdW": -3.14, "HSE06-D3(BJ)": -3.88, "ωB97M-V": -3.7, "spread": "0.94 eV (27%)"}, "vibrations": "calculated", "desorption": {"log10_prefactor_per_second_at_250_C": 17.4, "log10_rate_constant_per_second": {"r²SCAN+rVV10": [-22.8, -15.1, -9.9], "rev-vdW-DF2": [-16.5, -10.0, -5.6], "optB88-vdW": [-18.9, -12.0, -7.3], "HSE06-D3(BJ)": [-27.7, -19.1, -13.2], "ωB97M-V": [-25.6, -17.3, -11.8], "spread": [11.2, 9.1, 7.6]}}}, "fastest_reaction_by_r²SCAN+rVV10_at_250_C": {"equation": "O–H* + HfCl₄ → O–HfCl₃* + HCl", "doubts": ["Some of these results are doubtful; see the notes after them."], "sort": "exchange of its Cl with the face's O–H", "lengths_at_its_top_Å": {"O–H, parting": 1.11, "H–Cl, forming": 1.68, "Hf–O, forming": 1.95}, "reaction_energy_with_the_by_product_in_the_gas_eV": {"r²SCAN+rVV10": -1.85, "rev-vdW-DF2": -1.54, "optB88-vdW": -1.66, "HSE06-D3(BJ)": -2.25, "ωB97M-V": -2.0, "spread": "0.71 eV (38%)"}, "desorption_barrier_of_the_by_product_eV": {"r²SCAN+rVV10": 0.56, "rev-vdW-DF2": 0.51, "optB88-vdW": 0.56, "HSE06-D3(BJ)": 0.61, "ωB97M-V": 0.51, "spread": "0.10 eV (18%)"}, "vibrations": "calculated and estimated", "log10_prefactor_per_second_at_250_C": 13.2, "notes_on_the_results": {"doubts": ["A stretch of its way has no located saddle, and a higher one may lie there.", "Its top has no imaginary vibration among the atoms that were moved, so it's very flat, or needs more of the face to move.", "One of its bonds parts where no saddle was located, so its saddle is that of another stage.", "Its saddle is very loose, or another motion's."]}}, "other_reactions": [{"equation": "HfCl₄ → HfCl₃* + Cl*", "doubts": ["Some of these results are doubtful; see the notes after them."], "notes_on_the_results": {"doubts": ["At 250 °C its product mostly falls back.", "Its product is only a shoulder just past the saddle, and no settled form of it was found.", "Its top has no imaginary vibration among the atoms that were moved, so it's very flat, or needs more of the face to move.", "Its saddle is very loose, or another motion's."]}}], "notes_on_the_results": {"doubts": ["The face has rearranged under the bound molecule, in that 1 of its Zr–O bonds parted. The binding includes that, and no barrier to it was searched for."]}}}, "inhibitor_on_the_clean_surfaces": {"Cu(111)": {"cell": "0.88 nm², 64 atoms before the gas, 4×4 k-points and 510 eV", "whole_molecule": {"held_by": "1 bond between its S and the face's Cu", "shortest_distances_Å": {"its S to the face's Cu": 2.34}, "bader_charge_of_the_bound_molecule_e": 0.05, "binding_energy_eV": {"r²SCAN+rVV10": -1.14, "rev-vdW-DF2": -0.9, "optB88-vdW": -1.0, "spread": "0.24 eV (21%)"}, "vibrations": "calculated", "desorption": {"log10_prefactor_per_second_at_250_C": 17.3, "log10_rate_constant_per_second": {"r²SCAN+rVV10": [4.6, 7.0, 8.7], "rev-vdW-DF2": [7.4, 9.3, 10.6], "optB88-vdW": [6.3, 8.4, 9.9], "spread": [2.8, 2.3, 1.9]}}}, "fastest_reaction_by_r²SCAN+rVV10_at_250_C": {"equation": "BuSH → SBu* + H*, by S–H scission", "doubts": ["Some of these results are doubtful; see the notes after them."], "sort": "scission of its S–H bond", "lengths_at_its_top_Å": {"S–H, parting": 1.67}, "bader_charge_of_the_gas's_atoms_at_its_end_e": -0.68, "reaction_energy_eV": {"r²SCAN+rVV10": -1.89, "rev-vdW-DF2": -1.42, "optB88-vdW": -1.44, "spread": "0.47 eV (25%)"}, "vibrations": "calculated", "log10_prefactor_per_second_at_250_C": 13.1, "notes_on_the_results": {"doubts": ["Its reaction energy is that of a lower form of the product, to which no way was calculated."]}}, "other_reactions": [{"equation": "BuSH → SH* + C₄H₉*", "doubts": ["Some of these results are doubtful; see the notes after them."], "r²SCAN+rVV10": {"reaction_energy_eV": -1.34}, "notes_on_the_results": {"doubts": ["At 250 °C its product mostly falls back.", "Its reaction energy is that of a lower form of the product, to which no way was calculated."]}}]}, "ZrO₂": {"cell": "1.33 nm², 126 atoms before the gas, 1×1 k-points and 540 eV", "doubts": ["Some of these results are doubtful; see the notes after them."], "whole_molecule": {"held_by": "1 bond between its S and the face's Zr and 1 hydrogen bond between its H and the face's O", "shortest_distances_Å": {"its S to the face's Zr": 2.84, "its H to the face's O": 1.76}, "its_most_stretched_bond": "S–H, by 3%", "bader_charge_of_the_bound_molecule_e": 0.04, "binding_energy_eV": {"r²SCAN+rVV10": -1.14, "rev-vdW-DF2": -1.01, "optB88-vdW": -1.18, "HSE06-D3(BJ)": -1.36, "ωB97M-V": -1.11, "spread": "0.35 eV (31%)"}, "vibrations": "calculated", "desorption": {"log10_prefactor_per_second_at_250_C": 17.8, "log10_rate_constant_per_second": {"r²SCAN+rVV10": [5.2, 7.6, 9.2], "rev-vdW-DF2": [6.8, 8.9, 10.3], "optB88-vdW": [4.8, 7.3, 9.0], "HSE06-D3(BJ)": [2.6, 5.5, 7.5], "ωB97M-V": [5.6, 8.0, 9.6], "spread": [4.2, 3.4, 2.8]}}}, "fastest_reaction_by_r²SCAN+rVV10_at_250_C": {"equation": "OH* + BuSH → SBu* + H₂O", "sort": "condensation of its S–H with the face's O–H group", "reaction_energy_with_the_by_product_in_the_gas_eV": {"r²SCAN+rVV10": -0.15, "rev-vdW-DF2": -0.1, "optB88-vdW": -0.18, "HSE06-D3(BJ)": -0.51, "ωB97M-V": -0.18, "spread": "0.41 eV (273%)"}, "the_same_with_the_product_settled_to_a_lower_form_which_the_rates_do_not_use_eV": {"r²SCAN+rVV10": -0.37, "rev-vdW-DF2": -0.31, "optB88-vdW": -0.4, "HSE06-D3(BJ)": -0.7, "ωB97M-V": -0.41, "spread": "0.39 eV (105%)"}, "desorption_barrier_of_the_by_product_eV": {"r²SCAN+rVV10": 1.13, "rev-vdW-DF2": 1.0, "optB88-vdW": 1.06, "HSE06-D3(BJ)": 1.04, "ωB97M-V": 1.07, "spread": "0.13 eV (12%)"}, "vibrations": "calculated", "notes_on_the_results": {"doubts": ["No barrier was found on the path to its product."]}}, "other_reactions": [{"equation": "BuSH → SBu* + H*, by S–H scission", "doubts": ["Some of these results are doubtful; see the notes after them."], "r²SCAN+rVV10": {"reaction_energy_eV": -1.33}, "notes_on_the_results": {"doubts": ["At 250 °C its product mostly falls back.", "Its reaction energy is that of a lower form of the product, to which no way was calculated."]}}], "notes_on_the_results": {"doubts": ["The face has rearranged under the bound molecule, in that 1 of its Zr–O bonds parted. The binding includes that, and no barrier to it was searched for."]}}}, "inhibitor_layers": {"Cu(111)": {"form": "a layer of C₄H₉S from BuSH, held by S–Cu bonds (BuSH → C₄H₉S* + ½ H₂)", "molecules_in_the_cell": 9, "molecules_per_nm2": 6.1, "height_Å": 7.9, "bonds_to_the_face": {"S–Cu": {"for_each_molecule": 3.0, "mean_Å": 2.31}}, "share_of_the_face_hidden_from_above": 0.97, "widest_opening_from_above_Å": 0.4, "widest_opening_with_one_missing_Å": 2.2, "energy_of_adding_the_first_eV": {"r²SCAN+rVV10": -1.59, "rev-vdW-DF2": -1.2, "optB88-vdW": -1.23, "spread": "0.39 eV (25%)"}, "loss_by_heat": {"equation": "C₄H₉S* → C₄H₉* + S*", "doubts": ["Some of these results are doubtful; see the notes after them."], "reaction_energy_eV": {"r²SCAN+rVV10": 1.39, "rev-vdW-DF2": 1.29, "optB88-vdW": 1.25, "spread": "0.14 eV (10%)"}, "vibrations": "calculated and estimated", "log10_rate_of_crossing_its_top_per_molecule_per_second": {"r²SCAN+rVV10": [-5.1, -1.6, 0.7], "rev-vdW-DF2": [-3.7, -0.5, 1.7], "optB88-vdW": [-3.4, -0.3, 1.9], "spread": [1.7, 1.3, 1.2]}, "notes_on_the_results": {"doubts": ["By r²SCAN+rVV10 at 250 °C its product mostly falls back, so its rate of crossing is an upper limit on its decomposing by this path.", "In C₄H₉S* → C₄H₉* + S* nothing was followed to the gas. Its products lie where the path ended, which may be far above their lowest places. So the molecule may decompose nearly as fast as it crosses that top."]}}, "loss_by_H₂O": {"equation": "C₄H₉S* + H₂O → BuSH + OH*", "doubts": ["Some of these results are doubtful; see the notes after them."], "reaction_energy_with_the_by_product_in_the_gas_eV": {"r²SCAN+rVV10": 1.75, "rev-vdW-DF2": 1.65, "optB88-vdW": 1.76, "spread": "0.11 eV (6%)"}, "the_same_with_the_product_settled_to_a_lower_form_which_the_rates_do_not_use_eV": {"r²SCAN+rVV10": 1.51, "rev-vdW-DF2": 1.42, "optB88-vdW": 1.52, "spread": "0.10 eV (7%)"}, "vibrations": "calculated", "notes_on_the_results": {"doubts": ["A stretch of its way has no located saddle, and a higher one may lie there.", "This is of H₂O's binding. No bound state of the whole molecule was found."]}}}, "ZrO₂": {"form": "a layer of C₄H₉S from BuSH, held by S–Zr bonds, in place of some of the face's OH (BuSH + OH* → C₄H₉S* + H₂O)", "height_Å": 4.5, "bonds_to_the_face": {"S–Zr": {"for_each_molecule": 1.8, "mean_Å": 2.69}}, "share_of_the_face_hidden_from_above": 0.85, "widest_opening_from_above_Å": 2.2, "widest_opening_with_one_missing_Å": 3.6, "face's_protons_left_in_the_cell": {"O–H": 2}, "energy_of_adding_the_first_eV": {"r²SCAN+rVV10": -0.37, "rev-vdW-DF2": -0.32, "optB88-vdW": -0.41, "HSE06-D3(BJ)": -0.7, "ωB97M-V": -0.4, "spread": "0.38 eV (103%)"}, "loss_by_heat": {"equation": "C₄H₉S* + H* → BuSH", "doubts": ["Some of these results are doubtful; see the notes after them."], "note": "In r²SCAN+rVV10 its top is crossed far faster than this, and the rate is set by the escape of what leaves.", "reaction_energy_with_the_by_product_adsorbed_eV": {"r²SCAN+rVV10": 0.92, "rev-vdW-DF2": 0.84, "optB88-vdW": 0.81, "HSE06-D3(BJ)": 1.05, "ωB97M-V": 1.01, "spread": "0.24 eV (26%)"}, "reaction_energy_with_the_by_product_in_the_gas_eV": {"r²SCAN+rVV10": 2.0, "rev-vdW-DF2": 1.76, "optB88-vdW": 1.96, "HSE06-D3(BJ)": 2.24, "ωB97M-V": 2.14, "spread": "0.48 eV (24%)"}, "vibrations": "calculated", "log10_rate_per_molecule_per_second": {"r²SCAN+rVV10": [-3.4, 0.8, 3.7], "rev-vdW-DF2": [-0.5, 3.1, 5.6], "optB88-vdW": [-2.9, 1.2], "HSE06-D3(BJ)": [-6.2, -1.4, 1.8], "ωB97M-V": [-5.0, -0.5, 2.5]}, "notes_on_the_results": {"doubts": ["The step C₄H₉S* + H* → BuSH uses up a cell's 2 remaining acidic H, so by itself it can take at most 2 of its 4 molecules, and only thins the layer.", "The layer is crowded, in that its weakest molecule gains 0.4 eV less than a lone one in r²SCAN+rVV10. Any one molecule's loss can relieve that, so a fast loss may only thin the layer."]}}, "loss_by_H₂O": {"equation": "C₄H₉S* + H₂O → BuSH + OH*", "doubts": ["Some of these results are doubtful; see the notes after them."], "note": "In r²SCAN+rVV10 its top is crossed far faster than this, and the rate is set by the escape of what leaves.", "reaction_energy_with_the_by_product_adsorbed_eV": {"r²SCAN+rVV10": -0.5, "rev-vdW-DF2": -0.42, "optB88-vdW": -0.5, "HSE06-D3(BJ)": -0.25, "ωB97M-V": -0.48, "spread": "0.25 eV (50%)"}, "reaction_energy_with_the_by_product_in_the_gas_eV": {"r²SCAN+rVV10": 0.52, "rev-vdW-DF2": 0.51, "optB88-vdW": 0.68, "HSE06-D3(BJ)": 0.9, "ωB97M-V": 0.6, "spread": "0.39 eV (75%)"}, "vibrations": "calculated", "notes_on_the_results": {"doubts": ["The layer is crowded, in that its weakest molecule gains 0.4 eV less than a lone one in r²SCAN+rVV10. Any one molecule's loss can relieve that, so a fast loss may only thin the layer."]}}}}, "precursor_on_a_full_layer": {"Cu(111)": {"note": "These take the layer as given, though r²SCAN+rVV10 doesn't show it to stay at 350 °C.", "whole_molecule": {"held_by": "no bond or hydrogen bond, going by distances", "shortest_distances_Å": {"its Hf to an inhibitor's H": 2.91}, "height_of_its_Hf_above_the_undisturbed_layer's_highest_heavy_atom_Å": 3.7, "bader_charge_of_the_bound_molecule_e": -0.02, "binding_energy_eV": {"r²SCAN+rVV10": -0.3, "rev-vdW-DF2": -0.29, "optB88-vdW": -0.44, "spread": "0.15 eV (50%)"}, "vibrations": "estimated", "desorption": {"log10_rate_constant_per_second": {"r²SCAN+rVV10": ["at once", "at once", "at once"], "rev-vdW-DF2": ["at once", "at once", "at once"], "optB88-vdW": [12.5, "at once", "at once"]}}}, "fastest_reaction_by_r²SCAN+rVV10_at_250_C": {"equation": "HfCl₄ → HfCl₃* + Cl*", "doubts": ["Its way in between the inhibitors wasn't followed all the way from the gas, and may have a higher point.", "Some of these results are doubtful; see the notes after them."], "sort": "scission of its Hf–Cl bond", "lengths_at_its_top_Å": {"Hf–Cl, parting": 3.44}, "vibrations": "from the clean face and estimated", "log10_prefactor_per_second_at_250_C": 12.7, "notes_on_the_results": {"doubts": ["Its product is a neutral HfC₄H₉SCl₃ with no bond to the face or the layer, which could desorb. That wasn't calculated, so its rate isn't that of anything's staying, and leaves out any escape before that product falls back.", "The search moved inhibitors by up to 2.3 Å across the face, and the energies include that. No barrier to those moves was calculated, so the layer may block more than this shows.", "Other bonds changed too, or an inhibitor was pushed up, and the energies include that."]}}}, "ZrO₂": {"note": "These take the layer as given, though r²SCAN+rVV10 doesn't show it to stay at 250 or 350 °C.", "cell": "1.33 nm², with 174 atoms in the slab and its layer, 1×1 k-points and a cutoff of 540 eV", "not_searched": ["The clean face's reaction HfCl₄ → HfCl₃* + Cl* wasn't searched here."], "whole_molecule": {"held_by": "bonding of its Hf to an inhibitor's S, bonding of its Hf to the face's O, bonding of its Cl to the face's Zr and hydrogen bonding of its Cl to the face's H", "shortest_distances_Å": {"its Cl to the face's Zr": 2.64, "its Hf to the face's O": 2.14, "its Hf to an inhibitor's S": 2.51}, "height_of_its_Hf_above_the_undisturbed_layer's_highest_heavy_atom_Å": -3.4, "bader_charge_of_the_bound_molecule_e": -0.19, "binding_energy_eV": {"r²SCAN+rVV10": -2.56, "rev-vdW-DF2": -2.16, "optB88-vdW": -2.37, "HSE06-D3(BJ)": -2.98, "ωB97M-V": -2.81, "spread": "0.82 eV (32%)"}, "vibrations": "estimated", "desorption": {"log10_prefactor_per_second_at_250_C": 17.3, "log10_rate_constant_per_second": {"r²SCAN+rVV10": [-11.9, -6.3, -2.5], "rev-vdW-DF2": [-7.2, -2.5, 0.7], "optB88-vdW": [-9.6, -1.0], "HSE06-D3(BJ)": [-16.9, -10.3, -5.9], "ωB97M-V": [-14.9, -8.7, -4.5]}}}, "other_reactions": [{"equation": "[C₄H₉S]* + HfCl₄ → Cl* + [C₄H₉S]HfCl₃, where the inhibitor's group is in square brackets", "doubts": ["Some of these results are doubtful; see the notes after them."], "r²SCAN+rVV10": {"reaction_energy_with_the_by_product_in_the_gas_eV": 0.4}, "notes_on_the_results": {"doubts": ["It rises to its products, with no saddle.", "The surface without what leaves was built afresh from the undisturbed layer, which gave a lower form than the search's own. No path to that form was searched.", "In that form its ligand is on a like atom near the one that its path reached."]}}]}}, "precursor_on_a_layer_with_one_molecule_missing": {"Cu(111)": {"note": "These take the layer as given, though r²SCAN+rVV10 doesn't show it to stay at 350 °C.", "not_searched": ["The products of scission of its Hf–Cl bond didn't keep their bonds as DFT relaxed them."], "whole_molecule": {"held_by": "no bond or hydrogen bond, going by distances", "shortest_distances_Å": {"its Hf to an inhibitor's H": 3.04}, "height_of_its_Hf_above_the_undisturbed_layer's_highest_heavy_atom_Å": 1.5, "bader_charge_of_the_bound_molecule_e": 0.01, "binding_energy_eV": {"r²SCAN+rVV10": -0.52, "rev-vdW-DF2": -0.45, "optB88-vdW": -0.69, "spread": "0.24 eV (46%)"}, "vibrations": "estimated", "desorption": {"log10_prefactor_per_second_at_250_C": 16.5, "log10_rate_constant_per_second": {"r²SCAN+rVV10": [11.6, 12.6, "at once"], "rev-vdW-DF2": [12.4, "at once", "at once"], "optB88-vdW": [9.6, 10.9, 11.8], "spread": [2.8, null, null]}}}}, "ZrO₂": {"note": "These take the layer as given, though r²SCAN+rVV10 doesn't show it to stay at 250 or 350 °C.", "cell": "1.33 nm², with 162 atoms in the slab and its layer, 1×1 k-points and a cutoff of 540 eV", "not_searched": ["The clean face's reaction HfCl₄ → HfCl₃* + Cl* wasn't searched here."], "whole_molecule": {"held_by": "bonding of its Hf to the face's O, bonding of its Hf to an inhibitor's S, bonding of its Cl to the face's Zr and hydrogen bonding of its Cl to the face's H", "shortest_distances_Å": {"its Cl to the face's Zr": 2.68, "its Hf to an inhibitor's S": 2.57, "its Hf to the face's O": 2.12}, "height_of_its_Hf_above_the_undisturbed_layer's_highest_heavy_atom_Å": -2.8, "bader_charge_of_the_bound_molecule_e": -0.18, "binding_energy_eV": {"r²SCAN+rVV10": -2.77, "rev-vdW-DF2": -2.36, "optB88-vdW": -2.56, "HSE06-D3(BJ)": -3.19, "ωB97M-V": -3.01, "spread": "0.83 eV (30%)"}, "vibrations": "estimated", "desorption": {"log10_prefactor_per_second_at_250_C": 17.3, "log10_rate_constant_per_second": {"r²SCAN+rVV10": [-14.4, -8.3, -4.2], "rev-vdW-DF2": [-9.5, -4.3, -0.9], "optB88-vdW": [-11.9, -6.3, -2.5], "HSE06-D3(BJ)": [-19.4, -12.4, -7.6], "ωB97M-V": [-17.2, -10.6, -6.1], "spread": [9.9, 8.1, 6.7]}}}}}, "comparison": {"about": "These are calculated steps on ideal slabs, and no forecast of whether or where a film grows, even where the methods agree. A rule that we built on such steps called 22 of 50 published cases of selective deposition rightly (44%), where always saying “no selectivity” gets 25. What follows comes from the same states as the rates above. The precursor's uptake is how often an empty site gains it for at least a second. Where the bound molecule stays that long, every collision is assumed to count, less any that a calculated saddle before that state turns back. Otherwise it's the collisions times the chance of its likeliest reaction that leaves its central atom there. It has a range where a product can fall back or carry that atom off, or where the whole molecule, if it ignored its neighbours, would fill most sites but leaves within a second, as the further step that uses that state up takes a second or no time. Where r²SCAN+rVV10 has a by-product leave within that second, its calculated exit is the further step, and gives no range. By our own criterion the inhibitor stays where a lone molecule takes the layer's form within 100 s at 100 Pa, and then can't return to the gas within a second. A form that loses an H to a metal, or an acidic one to a bare metallic nitride's N or a metal's adsorbed O (whose hop to the metal is assumed), stays instead unless it's over 0.2 eV uphill in free energy, with that H adsorbed or gone as H₂ at 0.1 Pa, and always where we lack the H's energy. The layer is then taken to be complete, unless heat removes one of its molecules, or takes one over the top of a scission on a metal (other than a β hydrogen's), within a second, which may only thin it, and the precursor then has no rate. Nor has it where a form that wouldn't last crosses such a top, or loses one of two fragments other than H, sooner than it returns to the gas. Otherwise, where no form stays the surface is taken to be clean, though a few molecules may still break there, and where only another form does, whose layer wasn't calculated, the precursor has no rate. A layer is full by our own cut-off on what a further molecule gains, and a missing molecule's site is as it was before the inhibitor came. Further bonds, cross-links and reactions of a molecule's leftover ligands are left out, and only a few sorts of loss were searched. A form that has given off a by-product is assumed not to return, though on a hydroxylated oxide it might, by taking a neighbouring OH's proton.", "the_inhibitor's_fate": {"Cu(111)": {"r²SCAN+rVV10": ["stays", "stays", "may decompose"], "rev-vdW-DF2": ["stays", "stays", "may decompose"], "optB88-vdW": ["stays", "stays", "thins or decomposes"]}, "ZrO₂": {"r²SCAN+rVV10": ["stays", "is thinned by heat", "is thinned by heat"], "rev-vdW-DF2": ["stays", "is thinned by heat", "is thinned by heat"], "optB88-vdW": ["stays", "is thinned by heat", "is thinned by heat"], "HSE06-D3(BJ)": ["stays", "stays", "is thinned by heat"], "ωB97M-V": ["stays", "stays", "is thinned by heat"]}}, "log10_of_the_precursor's_uptake_on_Cu(111)_over_that_on_ZrO₂": {"without the inhibitor": {"r²SCAN+rVV10": ["-3.0 to 0.0", "-5.5 to 0.0", "-7.2 to 0.0"], "rev-vdW-DF2": ["-8.8 to 0.0", "-10.2 to 0.0", "-11.1 to -0.1"], "optB88-vdW": ["-8.1 to 0.0", "-9.6 to 0.0", "-10.6 to 0.0"], "spread": [5.8, 4.7, 3.9]}}, "at_250_C": {"the inhibitor": "By r²SCAN+rVV10, on Cu(111) the inhibitor stays, and on ZrO₂ it is thinned by heat. On Cu(111) heat breaks up a better-held molecule of the layer in very roughly 10^2 s (C₄H₉S* → C₄H₉* + S*, +1.4 eV), though its fragments lie so high, where its path ended, that they would nearly always rejoin. What that leaves can differ from the calculated gap. On ZrO₂ heat removes a better-held molecule of the layer in about 10^-1 s (C₄H₉S* + H* → BuSH, +2.0 eV), but that uses up the acidic H, and so only thins it. What that leaves can differ from the calculated gap. On ZrO₂ H₂O removes a better-held molecule of the layer in about 10^-3 s (C₄H₉S* + H₂O → BuSH + OH*, +0.5 eV). What that leaves can differ from the calculated gap. By HSE06-D3(BJ) and ωB97M-V, on ZrO₂ it stays.", "without the inhibitor": "By r²SCAN+rVV10, on Cu(111) the precursor is taken up by reacting (HfCl₄ → HfCl₃* + Cl*), at about 10^-1 s⁻¹, or at about 10^4 s⁻¹ if that product, which can fall back, is used up at once. On ZrO₂ the precursor binds by 3.5 eV and stays, and is assumed to be taken up at every collision, which is an upper limit, as any barrier on its way in is left out. On ZrO₂ the face has to rearrange to reach its bound state. Its calculated uptake is left undecided between the two by all 3 methods."}}, "run_times": {"about": "Measured hours of all the calculations that this pair draws on, most of which other records share. A card is a GPU.", "programs": ["dft", "dft", "PET-MAD-S 1.6.0", "dft-python", "simple-dftd3 1.7"], "r²SCAN+rVV10": {"core_hours": 1238.73, "card_hours": 0.19}, "rev-vdW-DF2": {"core_hours": 198.25}, "optB88-vdW": {"core_hours": 193.14}, "HSE06-D3(BJ)": {"core_hours": 12.38, "card_hours": 0.32}, "ωB97M-V": {"core_hours": 118.0, "card_hours": 0.69}, "searches, and other runs": {"core_hours": 1101.5, "card_hours": 0.28}}}